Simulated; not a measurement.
{"formula": "InAl3N4", "space_group": "Cm", "property": "large polarons", "method": {"name": "r²SCAN, by Fröhlich's model and Feynman's solution of it, from the band masses, the Born charges and the vibrations at Γ", "program": "dft", "known_error": "In our tests on six simple semiconductors and halides, the electrons' coupling lay within 20% of the value that follows from measurements in five (listed by Devreese, arXiv:cond-mat/0004497) and was half of it in CuCl (whose measured phonon we took from memory), and holes, edges of d or f bands and compounds of Pb, Bi or Po weren't tested."}, "notes": ["Spin–orbit coupling is left out. Where the edge is made of the p, d or f levels of In, it can change a mass severalfold, and the other values change with the mass.", "Masses are in electron masses, at the polar phonons' energy from each band edge, and α is the Fröhlich coupling. The model leaves out short-range forces, which can trap a carrier whatever its α.", "Here k is in the reciprocal vectors of the cell that is given.", "The remaining notes are on the crystal's structure and ground state.", "The gap in r²SCAN is typically 20 to 30% too narrow, by our tests."], "values": {"electron_frohlich_coupling": 0.596, "electron_polaron_binding_meV": 59, "electron_polaron_mass_m_e": 0.29, "hole_frohlich_coupling": null, "hole_polaron_binding_meV": null, "hole_polaron_mass_m_e": null, "mean_longitudinal_polar_phonon_meV": 97}, "structure": {"cell": {"a": 11.774, "b": 3.202, "c": 5.575, "beta": 117.84}, "sites": [["In", "2a", 0, 0, 0], ["Al", "2a", 0.2443, 0, 0.5813], ["Al", "2a", 0.4968, 0, 0.5036], ["Al", "2a", 0.7546, 0, 0.0932], ["N", "2a", 0.2037, 0, 0.2049], ["N", "2a", 0.4232, 0, 0.734], ["N", "2a", 0.6861, 0, 0.6944], ["N", "2a", 0.9375, 0, 0.2983]], "relaxed_in": "r²SCAN", "starting_structure": "an ordered model of a disordered alloy, made by putting other elements into a structure from the Materials Project or the Crystallography Open Database and relaxing it with the learned potential PET-OMat"}, "ground_state": {"method": "r²SCAN", "program": "dft", "energy_above_hull_meV_per_atom": 85, "magnetic_order": "none"}, "notes_on_the_results": {"notes": ["ε∞ is 4.81 and ε₀ is 9.10, and 1/ε∞ − 1/ε₀, as a mean over directions, is 0.0979. The longitudinal polar modes that screen most lie at about 97 meV.", "Electrons, at Γ: the conductivity mass is 0.26, and α uses ⟨√m⟩² = 0.26. Summed over the polar modes, α is 0.60, and with a mean phonon of 97 meV the length √(ħ/2mω) is 12.2 Å. The polaron is bound by 58.6 meV, and its mass is 0.29.", "Holes, at Γ: the conductivity mass is 1.5, and α uses ⟨√m⟩² = 2.2. Summed over the polar modes, α is 1.73, and with a mean phonon of 98 meV the length √(ħ/2mω) is 4.2 Å. That is only a few atomic spacings, so the model's values are rough. The polaron is bound by 173 meV, and its mass is 2.8. With the band's anisotropy, the coupling is taken to add to the polaron's mass as α = 2.87 would in a round band. By direction and band, the masses run from about 0.43 to 14 or more, so one mass stands for them only roughly. None of these numbers for the holes counts as a value, since in r²SCAN another valley at the zone-boundary point k = (1, 0, 0), or a flat stretch of the band, lies within 0.05 eV of their edge, and the model leaves that out."]}, "run_times": {"this_property": ["r²SCAN DFPT Γ-point phonons, permittivity and Born charges with their ground state (8 atoms, 160 k-points, further k-points of its own for the field's response): 17 s on 16 vCPUs (AMD EPYC).", "r²SCAN single point with band energies, 3 runs (8 atoms, 96 k-points): from 5 s (bands at 5 k-points) to 12 s (bands at 105 k-points) on 4 vCPUs (AMD EPYC), summing to 24 s.", "Together these used 6.1 vCPU-minutes."]}}